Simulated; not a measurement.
{"material": "amorphous SiO₂/largely crystalline HfO₂ with an oxide layer of 75% Ti and 25% Ta", "family": "dipole layers between amorphous silica and largely crystalline hafnia", "design": {"dopant": "Ti", "codopant": "Ta", "share": 25}, "added_cations_1e14_per_cm2": {"Ta": 1.81, "Ti": 5.44}, "method": "Learned potentials made this structure. NEP89 quenched the two films, and PET-MAD relaxed them, and then, with every mass set to 25 u, melted the middle of the stack at 5000 K, held it at 3200 K for 4.5 ps, cooled it to 1400 K in 9 ps and then to 100 K, and relaxed it. r²SCAN at 500 eV (PAW, Γ point, dipole correction) then relaxed it for up to 12 steps, towards 0.12 eV/Å. Atoms tagged 0 stayed where the potentials put them, and those tagged 2 moved as one body. The undoped stacks' and crystalline oxides' values were calculated beforehand in the DFT code, with the same PAW files. A threshold shift is the vacuum step of a blank, which is the same stack with a layer of HfO₂, less this stack's.", "check_against_measurements": "This method missed its check: for six elements, differences between mean shifts were 0.32 V off, where 0.25 was allowed and predicting no change gives 0.44. That supports a large change's direction, and not its size. The other quantities are unchecked. Measured with Ti alone, in other stacks: about +0.25 V for 1 nm of its oxide (Maeng et al., Applied Physics Letters 96, 082905, 2010).", "limits": "There is no silicon channel, gate metal or fixed charge, and the layer was put at the interface by hand. The potentials have no explicit long-range electrostatics. PET-MAD's energies favour large dipoles more than r²SCAN's do, so it probably exaggerates differences between layers. The slab's free faces can set its gap. The melt's height is fixed by an assumed volume for each oxide, which the added thickness mostly repeats.", "note": "This is one small glass. Its step scatters from glass to glass by 0.6 to 1.2 V, depending on the layer, so only the mean of many is a prediction. A state's shares are as the DFT code divides it among the atoms, and another division would give other shares.", "zero_of_the_shifts": "The blank only adds HfO₂ to HfO₂, which should shift nothing, yet its vacuum step lies 0.26 ± 0.05 V from that of the stack with no layer, for an unknown cause. So the zero of these shifts is unsure by about that much, and those from the blank were mostly more negative than the measured ones.", "threshold_shift_of_all_cells_V": {"mean": -0.002, "standard_error": 0.066, "cells": 128, "mean_from_the_stack_with_no_layer": 0.263}, "r2SCAN": {"vacuum_step_hafnia_less_silica_eV": -1.713, "slab_gap_eV": 3.195, "highest_filled_state_shares": {"O": 0.95, "Si": 0.0, "Hf": 0.05, "Ti": 0.0, "Ta": 0.0}, "lowest_empty_state_shares": {"O": 0.23, "Si": 0.01, "Hf": 0.02, "Ti": 0.69, "Ta": 0.06}, "threshold_shift_V": -0.182, "largest_force_left_eV_per_angstrom": 0.076, "dopants": {"Ta": {"effective_coordination_number": 5.38, "oxygen_bond_angstrom": 1.966, "share_of_its_oxygens_on_Si": 0.33, "share_of_its_oxygens_on_Hf": 0.33}, "Ti": {"effective_coordination_number": 4.8, "oxygen_bond_angstrom": 1.891, "share_of_its_oxygens_on_Si": 0.18, "share_of_its_oxygens_on_Hf": 0.68}}, "Si_O_Si_bridges": 43, "oxygens_on_one_Si": 10, "O_O_bonds": 0}, "structure_from_the_learned_potentials": {"cell_angstrom": [10.5, 10.5, 29.0], "elements": "O O O O Si Si O Si Si Si Si O O Si O O O O Si O O O Si O O O Si Si O Si Si Si Si O O O O Si O O O Si O Si O O O O Si O O O O O O Si Si O Si O O O O O Si O O O O Si O O Hf O O O O O O O O O O O O O O Hf O Hf O Hf O O Hf O O O O O Hf Hf O Hf O O O O O Hf O Hf Hf Hf O Hf O Hf O Hf O O O O O O Hf Hf Hf O Hf O O O Hf Hf Hf O O O O Hf Hf O Ti Ti O O O O O O O O Ta O Ti O O O Ta Ti Ti O O O O Ti O", "tags": "1110011010111111010010010010010001010111011110111000001101001110101001011121111211222112221122121211212122222221122212121212111222121121211211121111111111111111111111111", "positions_angstrom": [[1.601, 3.202, 10.426], [0.262, 6.634, 13.444], [3.162, 4.976, 12.671], [1.158, 9.436, 7.236], [10.282, 9.322, 8.042], [6.999, 7.268, 12.203], [1.931, 9.857, 14.23], [3.871, 9.848, 6.55], [2.448, 3.699, 13.401], [7.702, 5.45, 6.502], [3.826, 0.223, 9.42], [4.027, 6.727, 10.791], [1.499, 5.883, 10.954], [9.908, 8.002, 13.141], [4.059, 9.955, 12.787], [9.034, 4.819, 12.102], [6.388, 6.367, 6.303], [8.608, 10.37, 11.443], [8.786, 3.986, 8.895], [4.925, 8.612, 6.38], [10.221, 4.587, 9.33], [4.45, 1.598, 8.872], [5.206, 7.167, 7.063], [6.215, 8.652, 12.13], [5.641, 7.363, 8.628], [8.546, 9.056, 5.462], [3.168, 8.959, 13.693], [4.771, 2.083, 7.359], [7.656, 3.997, 5.767], [1.244, 4.676, 9.871], [1.164, 9.407, 5.624], [3.706, 4.853, 7.959], [9.131, 0.048, 5.865], [4.879, 4.943, 9.128], [3.899, 6.18, 7.023], [7.845, 3.594, 10.151], [9.299, 10.493, 7.495], [7.881, 3.717, 11.763], [6.204, 0.78, 11.926], [0.115, 7.066, 17.826], [9.624, 7.906, 7.582], [10.178, 10.141, 11.132], [2.72, 7.634, 12.805], [7.739, 0.82, 12.446], [4.834, 9.824, 10.276], [0.422, 7.996, 5.216], [2.624, 0.7, 10.375], [6.607, 6.376, 10.881], [5.317, 6.345, 9.87], [3.931, 3.467, 7.127], [6.352, 2.299, 7.226], [4.395, 0.877, 6.315], [0.125, 0.099, 5.159], [2.744, 9.601, 5.366], [7.341, 9.555, 16.647], [1.823, 1.814, 11.223], [9.46, 7.758, 5.946], [0.202, 9.038, 12.206], [7.792, 2.586, 6.573], [8.871, 6.288, 5.726], [10.044, 5.537, 15.691], [8.368, 2.291, 12.318], [6.497, 4.059, 12.597], [8.246, 1.367, 5.583], [5.32, 9.934, 11.803], [8.867, 2.793, 7.784], [2.598, 2.292, 12.583], [2.251, 5.004, 8.657], [7.91, 5.144, 8.107], [2.832, 6.34, 11.823], [3.472, 9.816, 8.138], [10.438, 9.546, 9.638], [8.212, 0.663, 15.862], [6.624, 6.514, 13.578], [1.468, 9.417, 23.838], [3.644, 5.342, 17.564], [5.538, 7.352, 17.819], [8.784, 4.417, 18.235], [5.637, 5.952, 19.961], [6.711, 5.919, 23.841], [5.735, 9.296, 19.687], [5.708, 2.44, 20.068], [1.783, 7.666, 22.022], [9.526, 9.422, 23.789], [9.522, 5.926, 23.796], [3.177, 9.36, 20.214], [0.494, 2.345, 19.882], [5.563, 0.669, 23.41], [4.313, 4.176, 21.828], [8.155, 5.922, 22.319], [4.858, 5.608, 15.309], [4.493, 7.661, 19.69], [4.313, 0.669, 21.823], [7.039, 4.171, 22.025], [7.047, 6.001, 18.514], [7.038, 0.67, 22.025], [3.249, 0.375, 18.307], [4.269, 5.929, 23.786], [8.365, 5.942, 20.189], [0.802, 0.538, 18.209], [5.567, 4.17, 23.413], [4.657, 0.646, 19.723], [7.037, 7.671, 22.028], [4.549, 4.084, 19.601], [1.786, 0.669, 22.021], [9.565, 0.67, 21.835], [9.525, 2.42, 23.79], [6.712, 9.421, 23.841], [1.784, 4.173, 22.016], [2.901, 9.418, 22.305], [4.27, 9.422, 23.778], [9.912, 0.577, 19.735], [2.021, 2.203, 18.313], [0.32, 0.668, 23.416], [9.564, 4.173, 21.836], [5.563, 7.67, 23.414], [7.303, 5.501, 16.322], [0.321, 4.169, 23.417], [7.717, 0.402, 13.994], [0.318, 7.668, 23.42], [0.518, 9.192, 19.76], [1.467, 5.915, 23.839], [8.485, 9.473, 20.174], [1.468, 2.422, 23.832], [6.154, 4.141, 18.265], [3.108, 5.86, 20.096], [7.208, 2.419, 18.598], [2.904, 5.92, 22.308], [8.153, 9.421, 22.317], [4.27, 2.421, 23.777], [10.046, 4.129, 19.805], [6.712, 2.42, 23.837], [2.065, 1.666, 16.298], [3.161, 2.429, 20.129], [8.155, 2.42, 22.316], [9.624, 7.61, 19.726], [2.902, 2.422, 22.303], [6.116, 0.76, 18.261], [8.493, 2.454, 20.149], [9.566, 7.667, 21.835], [0.456, 5.952, 20.002], [1.858, 5.957, 18.458], [4.106, 7.118, 16.394], [4.312, 7.669, 21.825], [1.256, 0.222, 15.728], [7.279, 9.603, 18.433], [0.41, 1.056, 11.44], [2.974, 7.842, 18.204], [5.666, 3.279, 15.305], [9.76, 8.427, 14.729], [1.13, 4.112, 18.217], [8.345, 4.158, 14.463], [8.102, 7.779, 18.385], [10.081, 0.734, 15.466], [0.38, 7.377, 15.968], [1.192, 9.063, 16.722], [4.196, 3.924, 16.212], [0.828, 3.885, 13.514], [7.984, 2.571, 16.589], [3.9, 2.969, 17.811], [6.46, 4.776, 14.39], [8.677, 4.383, 16.364], [9.965, 4.984, 13.656], [4.015, 8.476, 14.992], [2.06, 6.639, 15.958], [8.58, 0.613, 18.216], [2.988, 3.662, 14.916], [1.987, 9.528, 18.607], [8.572, 7.611, 12.334]]}, "structure_after_r2SCAN": {"cell_angstrom": [10.5, 10.5, 29.0], "elements": "O O O O Si Si O Si Si Si Si O O Si O O O O Si O O O Si O O O Si Si O Si Si Si Si O O O O Si O O O Si O Si O O O O Si O O O O O O Si Si O Si O O O O O Si O O O O Si O O Hf O O O O O O O O O O O O O O Hf O Hf O Hf O O Hf O O O O O Hf Hf O Hf O O O O O Hf O Hf Hf Hf O Hf O Hf O Hf O O O O O O Hf Hf Hf O Hf O O O Hf Hf Hf O O O O Hf Hf O Ti Ti O O O O O O O O Ta O Ti O O O Ta Ti Ti O O O O Ti O", "tags": "1110011010111111010010010010010001010111011110111000001101001110101001011121111211222112221122121211212122222221122212121212111222121121211211121111111111111111111111111", "positions_angstrom": [[1.524, 3.078, 10.344], [0.216, 6.468, 13.554], [3.212, 4.809, 12.667], [1.158, 9.436, 7.236], [10.282, 9.322, 8.042], [6.961, 7.099, 12.228], [1.917, 9.552, 14.281], [3.871, 9.848, 6.55], [2.471, 3.513, 13.327], [7.702, 5.45, 6.502], [3.844, 0.202, 9.413], [4.048, 6.622, 10.803], [1.511, 5.729, 10.995], [9.861, 7.853, 13.193], [4.024, 9.76, 12.817], [9.005, 4.654, 12.066], [6.388, 6.367, 6.303], [8.584, 10.202, 11.333], [8.786, 3.986, 8.895], [4.925, 8.612, 6.38], [10.212, 4.588, 9.331], [4.45, 1.598, 8.872], [5.206, 7.167, 7.063], [6.162, 8.481, 12.153], [5.641, 7.363, 8.628], [8.546, 9.056, 5.462], [3.172, 8.721, 13.713], [4.771, 2.083, 7.359], [7.656, 3.997, 5.767], [1.24, 4.593, 9.848], [1.164, 9.407, 5.624], [3.706, 4.853, 7.959], [9.131, 0.048, 5.865], [4.9, 4.916, 9.095], [3.899, 6.18, 7.023], [7.834, 3.499, 10.097], [9.299, 10.493, 7.495], [7.867, 3.536, 11.702], [6.165, 0.62, 11.955], [0.113, 6.568, 17.692], [9.624, 7.906, 7.582], [10.175, 9.997, 11.137], [2.686, 7.438, 12.808], [7.729, 0.628, 12.359], [4.807, 9.766, 10.286], [0.422, 7.996, 5.216], [2.573, 0.61, 10.292], [6.628, 6.278, 10.849], [5.337, 6.305, 9.848], [3.931, 3.467, 7.127], [6.352, 2.299, 7.226], [4.395, 0.877, 6.315], [0.125, 0.099, 5.159], [2.744, 9.601, 5.366], [7.273, 9.038, 16.483], [1.782, 1.699, 11.157], [9.46, 7.758, 5.946], [0.142, 8.878, 12.232], [7.792, 2.586, 6.573], [8.871, 6.288, 5.726], [10.021, 5.106, 15.605], [8.354, 2.098, 12.222], [6.46, 3.845, 12.48], [8.246, 1.367, 5.583], [5.278, 9.777, 11.821], [8.867, 2.793, 7.784], [2.648, 2.154, 12.46], [2.251, 5.004, 8.657], [7.91, 5.144, 8.107], [2.864, 6.174, 11.818], [3.472, 9.816, 8.138], [10.48, 9.46, 9.639], [8.196, 0.169, 15.756], [6.59, 6.252, 13.554], [1.48, 8.878, 23.679], [3.66, 4.87, 17.455], [5.541, 6.864, 17.694], [8.771, 3.864, 18.082], [5.65, 5.438, 19.819], [6.722, 5.38, 23.682], [5.722, 8.792, 19.53], [5.708, 1.941, 19.905], [1.794, 7.127, 21.863], [9.538, 8.883, 23.63], [9.534, 5.387, 23.637], [3.179, 8.849, 20.059], [0.484, 1.817, 19.736], [5.575, 0.13, 23.251], [4.325, 3.637, 21.669], [8.167, 5.383, 22.16], [4.854, 5.215, 15.222], [4.5, 7.142, 19.549], [4.324, 0.13, 21.664], [7.05, 3.632, 21.866], [7.046, 5.49, 18.36], [7.049, 0.131, 21.866], [3.227, -0.125, 18.14], [4.28, 5.39, 23.628], [8.386, 5.402, 20.018], [0.788, 0.045, 18.011], [5.579, 3.631, 23.254], [4.648, 0.15, 19.557], [7.049, 7.132, 21.869], [4.546, 3.597, 19.449], [1.798, 0.13, 21.862], [9.577, 0.131, 21.676], [9.536, 1.881, 23.631], [6.723, 8.882, 23.682], [1.795, 3.634, 21.857], [2.912, 8.879, 22.146], [4.282, 8.882, 23.619], [9.884, 0.066, 19.564], [2.011, 1.724, 18.197], [0.332, 0.129, 23.257], [9.576, 3.634, 21.677], [5.574, 7.131, 23.255], [7.309, 5.036, 16.208], [0.333, 3.63, 23.258], [7.783, 0.094, 13.871], [0.33, 7.128, 23.261], [0.508, 8.7, 19.604], [1.479, 5.376, 23.68], [8.481, 8.953, 20.015], [1.479, 1.883, 23.674], [6.138, 3.641, 18.096], [3.11, 5.333, 19.946], [7.188, 1.916, 18.446], [2.915, 5.381, 22.149], [8.165, 8.882, 22.158], [4.282, 1.882, 23.618], [10.046, 3.623, 19.65], [6.723, 1.881, 23.678], [1.993, 1.367, 16.192], [3.172, 1.896, 19.986], [8.167, 1.881, 22.157], [9.628, 7.089, 19.566], [2.914, 1.883, 22.144], [6.099, 0.26, 18.103], [8.493, 1.904, 19.985], [9.577, 7.128, 21.676], [0.462, 5.444, 19.863], [1.845, 5.457, 18.305], [4.088, 6.704, 16.278], [4.324, 7.13, 21.666], [1.191, -0.133, 15.781], [7.248, 9.064, 18.261], [0.407, 0.908, 11.481], [2.975, 7.336, 18.086], [5.653, 2.909, 15.111], [9.723, 8.232, 14.793], [1.12, 3.615, 18.1], [8.338, 3.784, 14.328], [8.104, 7.26, 18.232], [10.065, 0.435, 15.411], [0.39, 6.971, 15.833], [1.223, 8.572, 16.646], [4.211, 3.482, 16.11], [0.848, 3.704, 13.384], [7.912, 2.082, 16.42], [3.899, 2.484, 17.682], [6.448, 4.464, 14.298], [8.672, 3.874, 16.209], [9.951, 4.743, 13.605], [4.036, 8.147, 14.964], [2.063, 6.183, 15.837], [8.564, 0.082, 18.032], [2.956, 3.348, 14.847], [1.987, 9.011, 18.472], [8.528, 7.448, 12.406]]}, "run_times": ["melt and quench of 2 cells with the learned potential PET-MAD, 64 runs (169 atoms): 2,321 to 8,262 s each on 4 vCPUs (AMD EPYC, Intel Xeon).", "r²SCAN relaxation, 128 runs (169 atoms): 108 to 1,834 s each on 16 vCPUs (AMD EPYC, Intel Xeon).", "HSE06 single point, 4 runs (169 atoms): 456 to 996 s each on 16 vCPUs (AMD EPYC, Intel Xeon)."]}